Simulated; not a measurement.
{"title": "Rh dissolved in Re", "series": ["Guests in Re, on the host's site", "Rh in elemental metals, on the host's site"], "method": "Plane-wave PAW DFT in our DFT code, in a neutral periodic cell of the ideal crystal, of fixed size, at 0 K, with no zero-point energy or spin–orbit coupling. The learned potential PET-OMat-S 1.0 proposed starting structures, and gives none of the values. r²SCAN relaxed them with quicker settings: a 2×2×2 k-mesh, a smearing of 0.2 eV, coarser grids, larger cores for a host's late metals, and plane waves that fade out around 390 eV. r²SCAN's energies are single points at those structures, on a 6×6×5 mesh (interpolated from a coarser one) with that cutoff at 450 eV and a search for lower electronic and magnetic states, and are extrapolated from a smearing of 0.1 eV to none. PBEsol, RPBE and optB86b-vdW gave single points on the coarse mesh, with spin only where r²SCAN has moments and with those structures stretched to each one's own lattice, and take r²SCAN's correction for the mesh.", "definitions": "A solution energy is that of putting one guest atom in the crystal, and is positive where that costs energy. The guest comes from face-centred cubic Rh. A removed host atom joins the host. A relaxation volume is by how much the defect would swell the crystal at a fixed shape (which the bulk modulus also assumes), from the cell's pressure. The strain energy is roughly what that swelling would take off the solution energy, and hasn't been taken off. A route's highest saddle includes the making of any vacancy, and so is its activation energy in equilibrium, along its easiest direction. Routes and sites that aren't listed aren't compared, and may be lower.", "known_errors": "These solution energies haven't been checked against measurements. In metals, solutes' activation energies by vacancies were on average 6% off the measured ones, and their differences 74%. That misses our mark for the differences. In tests, a final mesh 1.6 times as dense moved 9 solution energies by 0.03 eV on average (0.9% of their size, and 0.06 eV at most). Cells of twice the size moved 15 solution energies by 0.05 eV on average (1.4% of their size, and 0.19 eV at most). VASP in our DFT code's place moved 9 solution energies by 0.01 eV on average (0.3% of their size, and 0.03 eV at most).", "host": {"name": "Re", "structure": "hexagonal close-packed", "space_group": "P6_3/mmc (194)", "r²SCAN lattice constants, Å": [2.759, 2.759, 4.46], "r²SCAN bulk modulus, GPa": 387, "supercell": "96 sites, at least 11.04 Å from their images"}, "sites": {"on the Re site": {"solution energy, eV": {"r²SCAN": -0.55, "PBEsol": -0.52, "RPBE": -0.48, "optB86b-vdW": -0.49}, "agreement": "r²SCAN, PBEsol, RPBE and optB86b-vdW put it from -0.55 to -0.48 eV, a spread of 13% of r²SCAN's value.", "in r²SCAN": {"guest's nearest atoms' distances, Å": {"Re": [2.72, 2.72, 2.72, 2.72, 2.73, 2.73, 2.75, 2.75, 2.75, 2.75, 2.75, 2.75]}, "guest's Bader charge, e": -0.49, "guest's Bader volume, Å³": 14.2, "guest's moment, μB": 0.0, "relaxation volume, Å³": -1.4, "those distances in the perfect crystal, Å": {"Re": [2.74, 2.74, 2.74, 2.74, 2.74, 2.74, 2.76, 2.76, 2.76, 2.76, 2.76, 2.76]}, "guest's distance from the site, Å": 0.0, "largest move of a host atom, Å": 0.04, "strain energy of the fixed cell, eV": 0.0, "atoms around the guest (x y z from it, Å)": "Re 0.00 1.59 -2.21; Re -1.37 -0.80 -2.21; Re -1.37 -0.80 2.21; Re 0.00 1.59 2.21; Re 1.38 -0.80 -2.21; Re 1.38 -0.80 2.22; Re -1.39 -2.37 0.00; Re 1.36 2.39 0.00; Re -2.75 -0.02 0.00; Re -1.36 2.39 0.00; Re 2.75 -0.02 0.00; Re 1.39 -2.37 0.00"}}}, "compared": {"each route's highest saddle over the guest on its lowest site, eV": {"by vacancies": {"r²SCAN": 5.3, "PBEsol": 5.6, "RPBE": 5.0, "optB86b-vdW": 5.32}}}, "run_times": ["r²SCAN relaxation of the perfect supercell, in our DFT code (96 atoms): 49 s on 16 vCPUs (AMD EPYC).", "r²SCAN single points at the full cutoff, on the fine mesh with a search for lower electronic states, and on the coarse mesh, in our DFT code (96 atoms): 520 s on 16 vCPUs (AMD EPYC).", "single points in PBEsol, RPBE, optB86b-vdW, in our DFT code (96 atoms): 114 s on 8 vCPUs (AMD EPYC).", "relaxations of a reference crystal or molecule in each functional, in our DFT code, 4 runs (1 to 2 atoms): 6 to 14 s each on 8 vCPUs (AMD EPYC).", "a search for single sites' forms with the learned potential PET-OMat-S 1.0, which only proposes structures (96 atoms): 39 s on 4 vCPUs (AMD EPYC).", "r²SCAN relaxations of one site, in our DFT code (96 atoms): 149 s on 8 vCPUs (AMD EPYC 9755).", "r²SCAN single points at the full cutoff, on the fine mesh with a search for lower electronic states, and on the coarse mesh, in our DFT code (96 atoms): 32 s on one H100.", "single points in PBEsol, RPBE, optB86b-vdW, in our DFT code (96 atoms): 11 s on one H100."]}